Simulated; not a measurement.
{"formula": "Ca5Ta4O15", "space_group": "P-3c1", "property": "lattice thermal conductivity", "of": {"temperature_K": 600}, "method": {"name": "the phonons' Boltzmann equation with three-phonon, four-phonon and isotope scattering, and wave-like tunnelling between branches, on forces from r²SCAN", "program": "The DFT code, phono3py 4.13 and FourPhonon 1.3, with our own scripts for the force constants", "known_error": "In our test of r²SCAN near 300 K on 7 crystals with such strongly damped phonons, it was typically a factor of 1.4 from the measured value, and mostly too low."}, "notes": ["The crystal is taken as perfectly ordered, and any mixing of its elements on one kind of site, as in a solid solution, would usually lower the conductivity, and greatly if their masses differ widely.", "The conductivity is a mean over directions, for the perfect lattice as it is at 0 K, whether or not that survives to this temperature.", "The force constants were fitted to the forces in 30 randomly displaced supercells, with Born charges found by perturbation theory with r²SCAN.", "The strongest bonds set the cubic forces' share, which says little of a loosely held atom.", "The carriers' medians are weighted by the heat that each mode carries, and that of the free path needn't be the product of the other two. These medians follow whichever modes still carry the heat, so more scattering can raise them.", "Branches are counted from the lowest at each wavevector.", "The phonons' mesh has 75 wavevectors, and a listed mode's share of the heat is that of all its equivalent wavevectors together. The modes nearest Γ also stand for the longer waves that the mesh misses, so their shares, and those of the lowest frequencies, depend on the mesh.", "Tunnelling between branches is in the conductivity, and is left out of the shares of the heat and of the medians.", "The grains' walls are taken to scatter every phonon. The values by axis within one grain have the bulk crystal's tunnelling.", "An element's sites are numbered in the order in which the structure lists them.", "Wavevectors q are in the reciprocal axes of the conventional cell.", "The values leave out spin–orbit coupling.", "The remaining notes are on the crystal's structure and ground state.", "In a wide-gap oxide of Ti, V, Nb, Ta, Mo or W, the gap in r²SCAN is typically 0 to 15% below the measured edge of absorption, by our tests."], "caution": "Some of these results are doubtful; see the notes after them.", "values": {"conductivity_W_per_m_K": 2.1, "conductivity_by_axis_W_per_m_K": {"a": 2.2, "b": 2.2, "c": 1.9}, "isotopically_pure_conductivity_W_per_m_K": 2.1, "conductivity_in_100_nm_grains_W_per_m_K": 2.0, "conductivity_by_axis_within_one_100_nm_grain_W_per_m_K": {"a": 2.1, "b": 2.1, "c": 1.7}, "frequency_below_which_heat_is_carried_in_100_nm_grains_cm-1": {"50%": 57, "90%": 274}, "percent_of_heat_by_the_lowest_three_branches_in_100_nm_grains": 47, "lattice_thermal_diffusivity_mm2_per_s": 0.68, "isochoric_heat_capacity_MJ_per_m3_K": 3.1, "heat_carriers": {"median_free_path_nm": 11, "median_speed_km_per_s": 3.0, "median_lifetime_ps": 3.6, "percent_of_heat_capacity_that_carries_half_the_heat": 0.66}, "frequency_below_which_heat_is_carried_cm-1": {"50%": 54, "90%": 245}, "percent_of_heat_by_frequency_cm-1": {"0 to 50": 27, "50 to 100": 50, "100 to 150": 6, "150 to 200": 4, "200 to 250": 3, "250 to 300": 3, "300 to 350": 1, "350 to 400": 1, "over 400": 4}, "percent_of_heat_by_branch": {"1": 20, "2": 14, "3": 16, "4": 6, "5": 5, "6": 6, "7 to 144": 33}, "modes_that_carry_the_most_heat": [{"branch": 1, "at": "q = (1/5, 0, 0)", "equivalent_wavevectors": 6, "frequency_cm-1": 49, "speed_km_per_s": 3.2, "lifetime_ps": 5.8, "percent_of_heat": 7.5}, {"branch": 3, "at": "q = (0, 0, 1/3)", "equivalent_wavevectors": 2, "frequency_cm-1": 27, "speed_km_per_s": 5.5, "lifetime_ps": 23, "percent_of_heat": 6.5}, {"branch": 6, "at": "q = (0, 0, 1/3)", "equivalent_wavevectors": 2, "frequency_cm-1": 53, "speed_km_per_s": 4.6, "lifetime_ps": 12, "percent_of_heat": 5.0}, {"branch": 3, "at": "q = (0, 1/5, 1/3)", "equivalent_wavevectors": 6, "frequency_cm-1": 55, "speed_km_per_s": 3.0, "lifetime_ps": 4.9, "percent_of_heat": 4.8}, {"branch": 2, "at": "q = (1/5, 0, 0)", "equivalent_wavevectors": 6, "frequency_cm-1": 51, "speed_km_per_s": 3.4, "lifetime_ps": 3.0, "percent_of_heat": 4.3}, {"branch": 1, "at": "q = (0, 1/5, 1/3)", "equivalent_wavevectors": 6, "frequency_cm-1": 51, "speed_km_per_s": 3.2, "lifetime_ps": 3.9, "percent_of_heat": 4.2}, {"branch": 1, "at": "q = (1/5, 0, 1/3)", "equivalent_wavevectors": 6, "frequency_cm-1": 49, "speed_km_per_s": 3.2, "lifetime_ps": 3.7, "percent_of_heat": 4.2}, {"branch": 2, "at": "q = (1/5, 0, 1/3)", "equivalent_wavevectors": 6, "frequency_cm-1": 50, "speed_km_per_s": 2.9, "lifetime_ps": 4.2, "percent_of_heat": 3.8}], "heat_capacity_weighted_anharmonic_linewidth_percent_of_frequency": 6.5, "cubic_forces_at_classical_thermal_displacements_percent_of_harmonic": 20, "four_phonon_percent_of_heat_carrying_phonons_scattering": 14, "tunnelling_percent_of_conductivity": 48}, "structure": {"cell": {"a": 5.506, "c": 22.698}, "sites": [["Ca", "2a", 0, 0, 0.25], ["Ca", "4d", "1/3", "2/3", 0.0194], ["Ca", "4d", "1/3", "2/3", 0.3671], ["Ta", "4c", 0, 0, 0.0927], ["Ta", "4d", "1/3", "2/3", 0.198], ["O", "6f", 0.4251, 0, 0.25], ["O", "12g", 0.0657, 0.3339, 0.444], ["O", "12g", 0.0823, 0.3248, 0.6549]], "relaxed_in": "r²SCAN", "starting_structure": "a guess, made by putting other elements into another crystal's structure, and relaxing or resizing it with learned potentials"}, "ground_state": {"method": "r²SCAN", "program": "dft", "energy_above_hull_meV_per_atom": 3, "magnetic_order": "none"}, "notes_on_the_results": {"notes": ["The conductivity would be 11% higher without four-phonon scattering, and unchanged in the relaxation-time approximation.", "Our own correction for the longest sound waves, which phono3py's mesh samples poorly, gives 3% of the conductivity.", "Tunnelling isn't calculated again for the mean values without four-phonon scattering, with one isotope of each element and in grains, but is held at 1.0 W/(m K).", "By the fitted force constants, the lowest optical mode at Γ is 45 cm⁻¹, moving the atoms mostly perpendicular to c, with 63% of its kinetic energy on Ta (47% on Ta2 and 17% on Ta1), 25% on O (13% on O3) and 12% on Ca; and the lowest mode of the waves that double the cell, at A, is 27 cm⁻¹, moving the atoms mostly perpendicular to c, with 62% of its kinetic energy on Ta (33% on Ta2 and 29% on Ta1), 21% on O and 16% on Ca. Under 40 cm⁻¹ the fit can be off by tens of cm⁻¹, and can hide a weak instability.", "At 600 K its phonons are strongly damped. Heat then also shifts their frequencies, which is left out, and can change the value by a third or more.", "A separate calculation of its harmonic spectrum, by frozen waves, found no imaginary mode at its own wavevectors.", "The remaining notes are on the crystal's structure and ground state.", "Learned potentials relaxed some other structures of this formula and put them higher, and DFT didn't calculate them, so one may still be lower."]}, "run_times": {"this_property": ["Drawing of randomly displaced supercells: 3 s on 4 vCPUs (AMD EPYC).", "r²SCAN single point, 34 runs: from 22 s (144 atoms, 4 k-points) to 2.6 min (240 atoms, 4 k-points) on 16 vCPUs, summing to 31 min.", "r²SCAN DFPT permittivity and Born charges with their ground state (48 atoms, 16 k-points, further k-points of its own for the field's response): 59 s on 16 vCPUs (AMD EPYC).", "phono3py and FourPhonon, phonon Boltzmann transport with three-phonon scattering and randomly sampled four-phonon processes, after a fit of force constants to given forces (48 atoms, 75 three-phonon q-points): 8.3 min on 16 vCPUs (Intel Xeon).", "Together these used 11 vCPU-hours."]}}